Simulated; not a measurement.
{"formula": "Hf3MnNi12", "space_group": "P4/mmm", "property": "plasma frequency and Fermi velocity", "method": {"name": "r²SCAN", "program": "The DFT code and BoltzTraP2 26.3.1", "known_error": "In our tests on 28 metals, its plasma frequencies missed the measured ones by 13% in the median and were mostly too high, most of all in the magnets Fe and FeSn, at 1.7 and 2.6 times the measured."}, "notes": ["BoltzTraP2 interpolated the bands from 693 irreducible k-points. The sums over the Fermi surface are at 300 K, without spin–orbit coupling. The plasma frequency is Drude's, unscreened. All electrons are taken to have one mean free path λ, which isn't calculated. Correlations that make electrons heavier are left out.", "These are the figures of the magnetic order that is given, and can change much with that order.", "The remaining notes are on the crystal's structure and ground state.", "r²SCAN can give a metal moments that are too large, or that the real one lacks, and can choose the wrong order."], "caution": "The crystal's structure or ground state is in some doubt; see the notes after the results.", "structure": {"cell": {"a": 3.669, "c": 14.579}, "sites": [["Hf", "1a", 0, 0, 0], ["Hf", "2g", 0, 0, 0.2564], ["Mn", "1b", 0, 0, 0.5], ["Ni", "1c", 0.5, 0.5, 0], ["Ni", "1d", 0.5, 0.5, 0.5], ["Ni", "2h", 0.5, 0.5, 0.253], ["Ni", "4i", 0, 0.5, 0.127], ["Ni", "4i", 0, 0.5, 0.3823]], "relaxed_in": "r²SCAN", "starting_structure": "a calculated one from the Alexandria database"}, "values": {"plasma_frequency_eV": 2.97, "rms_fermi_velocity_1e5_m_per_s": 3.94, "resistivity_times_mean_free_path_1e-16_ohm_m2": 27.5, "lowest_plasma_frequency_eV": 1.96, "highest_plasma_frequency_eV": 3.36, "resistivity_times_mean_free_path_along_best_axis_1e-16_ohm_m2": 21.2, "resistivity_times_mean_free_path_along_worst_axis_1e-16_ohm_m2": 68.5, "spin_polarisation_of_current_percent": 9}, "ground_state": {"method": "r²SCAN", "program": "dft", "energy_above_hull_meV_per_atom": 33, "magnetic_order": "ferromagnetic", "kind_of_order_is_decided_in_this_method": false}, "notes_on_the_results": {"notes": ["The plasma frequency is 3.36 eV in the ab plane and 1.96 along c, with a root mean square of 2.97.", "The resistivity times λ is 21.2 × 10⁻¹⁶ Ω m² in the ab plane and 68.5 along c, with a harmonic mean of 27.5.", "The mean plasma frequency is 2.19 eV for the majority spin and 2.01 eV for the minority spin, which add in squares. In these sums the two spins have 0.10 and 0.16 states per eV and atom, with root-mean-square velocities of 4.67 and 3.40 × 10⁵ m/s. With one relaxation time, the current's spin polarisation is 9%, in favour of the majority spin.", "The remaining notes are on the crystal's structure and ground state.", "The magnetic order is undecided, since the lowest states are too close to rank with confidence."]}, "run_times": {"this_property": ["r²SCAN single point with band energies, 12 runs (16 atoms, 1,296 k-points, spin-polarised): from 49 s (bands at 56 k-points) to 90 s (bands at 160 k-points) on 16 vCPUs, summing to 15 min.", "BoltzTraP2, band interpolation and Boltzmann transport, 4 runs (16 atoms, 21 bands): from 11 s (56 irreducible k-points) to 13 s (693 irreducible k-points) on 4 vCPUs (AMD EPYC), summing to 49 s.", "Together these used 4.0 vCPU-hours."]}}